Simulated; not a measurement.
{"formula": "Cu2VS4", "space_group": "P-42m", "property": "magnetic ground state among collinear orders", "method": {"name": "r²SCAN+rVV10", "program": "dft", "known_error": "On metals with no moment on V to Ni or in an f shell in our tests, it told rightly whether a magnet has a net moment or is an antiferromagnet in 4 of 7, gave moments to 7 of 18 that have no magnetic order, and made weak magnets' moments several times too large. Its competing phases and elements may have used any of our builds. Put on one zero, their energies agreed within 0.13 meV per atom in nine of ten, but about one magnetic run in fifty ended in another state."}, "notes": ["The moments are spins alone, and a site's is that within a sphere whose radius is about 0.4 of its atom's shortest bond."], "structure": {"cell": {"a": 5.371, "c": 4.968}, "sites": [["Cu", "2e", 0.5, 0, 0], ["V", "1a", 0, 0, 0], ["S", "4n", 0.2362, 0.2362, 0.2462]], "relaxed_in": "r²SCAN+rVV10", "starting_structure": "a calculated one from the Alexandria database"}, "values": {"magnetic_order": "antiferromagnetic", "kind_of_order_is_decided_in_this_method": true, "net_moment_μB_per_formula_unit": 0.0, "site_moments_μB": {"Cu": [0.13, -0.13], "V": [0.09, -0.09], "S": [0.08, -0.08]}}, "ground_state": {"method": "r²SCAN+rVV10", "program": "dft", "energy_above_hull_meV_per_atom": 98}, "notes_on_the_results": {"notes": ["Spins are opposed in all of the Cu–V pairs at 2.69 Å and in none of the Cu–Cu pairs at 3.80 Å. Each spin is spread over several atoms or lies between them. The spin density's absolute value adds up to 0.94 μB per formula unit, and the moments within atomic spheres, without their signs, to 0.67. The state that counts as parallel spins has a net moment of 0.67 μB per formula unit. DFT often gives a metal weak moments that the real one lacks, so this one's may not be real.", "This is the lowest state found from 14 collinear starts. With the two compared states relaxed and with the full k-points, this state lies 3.0 meV per Cu or V atom below parallel spins."]}}